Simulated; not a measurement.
{"formula": "In7Sn", "space_group": "Fm-3m", "property": "orbital make-up of the electronic states", "method": {"name": "r²SCAN, with Löwdin's projections of the states", "program": "our DFT code", "known_error": "In our tests on 61 crystals, our DFT code and VASP agreed within 0.05 eV on a centre and 1 point on a share nine times in ten, but another choice of orbitals often changes a share by 10 to 60% of itself, and typically moves a centre by 0.1 eV, or by 0.3 for an early metal's d and 0.7 for a metal's p."}, "notes": ["Our DFT code projects the states on free atoms' orbitals, made orthogonal by Löwdin's method, and our own script averages over energy, so counts and shares are approximate.", "A shell's centre is the mean energy of the middle 80% of its filled states, over all its element's atoms, and its marks are the means around their 10% and 90% points. Its count includes its share of the bonds, so a formally empty shell has one too.", "Energies are from the Fermi level, and states are counted down to −17 eV. A shell may have gaps between its marks, so its centre is a mean and needn't be a level. Weight in a distant band can pull a mark far out, and the centre too.", "Densities of states are of both spins, and are converged to about 5%, except beside narrow peaks and in dips. Those at the Fermi level are averaged over about 0.1 eV, so beside a steep edge they take in its tail.", "The rest of the states lies in shells that aren't named, such as most elements' outer s, or in no orbital, as between the atoms.", "These states are calculated without spin–orbit coupling, which would split In 5p and Sn 5p.", "The remaining notes are on the crystal's structure and ground state.", "r²SCAN puts grey tin, the reference for Sn, about 0.1 eV per atom too far below white tin, the metal (against the real difference in Mehl et al., arXiv:2010.07168). So a metal's formation energy can be about 0.1 eV too high for each Sn atom, as our fit to measured intermetallics also finds, with a wide scatter. That changes its energy above the hull only where elemental Sn is a competing phase."], "values": {"filled_shells": {"In 5s": {"electrons_per_atom": 1.3, "centre_eV": -4.43, "lower_mark_eV": -8.4, "upper_mark_eV": -1.0}, "In 5p": {"electrons_per_atom": 1.7, "centre_eV": -3.71, "lower_mark_eV": -8.2, "upper_mark_eV": -0.6}, "Sn 5s": {"electrons_per_atom": 1.6, "centre_eV": -6.41, "lower_mark_eV": -9.4, "upper_mark_eV": -1.8}, "Sn 5p": {"electrons_per_atom": 2.3, "centre_eV": -3.03, "lower_mark_eV": -7.2, "upper_mark_eV": -0.5}}, "states_at_the_fermi_level_per_eV_per_atom": 0.46, "mean_states_per_eV_per_atom_in_ranges_from_the_fermi_level": {"−1.5 to 0 eV": 0.46, "−0.3 to 0 eV": null, "0 to 0.3 eV": null, "0 to 1.5 eV": 0.47}, "shares_at_the_fermi_level_percent": {"In 5p": 54, "In 5s": 28, "Sn 5p": 12, "Sn 5s": 2, "the rest": 3}, "states_at_the_fermi_level_per_eV_per_atom_of_its_element": {"In 5s": 0.15, "In 5p": 0.28, "Sn 5s": 0.091, "Sn 5p": 0.46}}, "structure": {"cell": {"a": 9.443}, "sites": [["In", "4a", 0, 0, 0], ["In", "24d", 0, 0.25, 0.25], ["Sn", "4b", 0.5, 0.5, 0.5]], "relaxed_in": "r²SCAN", "starting_structure": "a calculated one from the Alexandria database"}, "ground_state": {"method": "r²SCAN", "program": "our DFT code", "energy_above_hull_meV_per_atom": 46, "magnetic_order": "none"}, "notes_on_the_results": {"notes": ["No value is given for the mean density of states from −0.3 to 0 eV or from 0 to 0.3 eV, since the k-mesh may be too coarse for them.", "Within 1.5 eV of the Fermi level the density of states, per eV and atom and averaged over about 0.1 eV, is lowest (0.38) at −0.75 eV."]}, "run_times": {"this_property": ["Our DFT code, r²SCAN single point with density of states (8 atoms, 7×7×7 k-mesh, 12×12×12 k-mesh for the density of states): 18 s on 4 vCPUs (AMD EPYC)."]}}